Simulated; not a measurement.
{"formula": "Cs2Sm2ZrS6", "space_group": "C2/m", "property": "refractive index and optical absorption", "method": {"name": "r²SCAN+rVV10 by independent particles, moved to HSE06's gap, without excitons, local fields, phonons or spin–orbit coupling", "program": "our DFT code", "known_error": "We have no test with 4f electrons held in the core, and in our tests on 54 other crystals with direct gaps over 1.2 eV, it missed the refractive index measured below the gap by 3% on average."}, "notes": ["The 4f electrons of Sm are held in the core, so every transition from or to them is missing, and the real crystal can absorb light below these onsets.", "The onsets share the error of HSE06's gap. In our tests on six semiconductors with 4f electrons in the core, HSE06's gap was narrower than the measured one, mostly an edge of absorption, by 0.35 eV on average and by up to 0.6.", "Coordinates of k are in the reciprocal axes of the conventional cell.", "The remaining notes are on the crystal's structure and ground state.", "Sm is calculated as trivalent, with its 4f electrons held in the core, so their moment and levels are left out. Its PAW file is pslibrary's, regenerated with an added f projector that was set by agreement with VASP.", "Sm's empty 4f level may really lie below the conduction band, and narrow the gap.", "The gap in r²SCAN+rVV10 is usually too narrow, unless a real 4f level lies inside it."], "values": {"refractive_index_at_long_wavelengths": 2.23, "electronic_permittivity": 4.98, "refractive_index_at_589_nm": 2.37, "refractive_index_at_589_nm_by_polarisation": {"perpendicular to the ab plane": 2.25, "along a": 2.43, "along b": 2.44}, "birefringence_at_long_wavelengths": 0.141, "birefringence_at_589_nm": 0.195, "abbe_number": 10, "onset_of_direct_absorption_at_1_per_μm_eV": 3.38, "onset_above_band_gap_eV": 0.57, "onset_of_direct_absorption_at_10_per_μm_eV": 3.55, "direct_absorption_at_589_nm_per_μm": 0, "efficiency_of_an_ideal_solar_cell_0.5_μm_thick_by_direct_absorption_percent": 1.7}, "structure": {"cell": {"a": 6.923, "b": 11.907, "c": 8.498, "beta": 106.3}, "sites": [["Cs", "4g", 0, 0.1705, 0], ["Sm", "4h", 0, 0.3335, 0.5], ["Zr", "2c", 0, 0, 0.5], ["S", "4i", 0.2484, 0, 0.3211], ["S", "8j", 0.2184, 0.1557, 0.6801]], "relaxed_in": "r²SCAN+rVV10", "starting_structure": "a calculated one from the Alexandria database"}, "ground_state": {"method": "r²SCAN+rVV10", "program": "our DFT code", "energy_above_hull_meV_per_atom": 17, "magnetic_order_without_4f_moments": "none"}, "notes_on_the_results": {"notes": ["Every transition is moved up by 0.62 eV, which makes the least direct gap 3.03 eV, as in HSE06. The band gap in HSE06 is 2.81 eV, and without phonons nothing is absorbed between the two.", "The transition across r²SCAN+rVV10's least direct gap, at the zone-boundary point k = (0, 1, 0), is forbidden or nearly so: its Kane energy 2|p|²/m is under 0.01 eV. The first transition at that point whose mean Kane energy is 1 eV or more lies 0.40 eV higher.", "Direct absorption that is under 1 per μm, but can still matter in a thick piece, begins at the least direct gap of 3.03 eV.", "The polarisations' onsets lie close together: their spread, from where one reaches 1 per μm to where all do, is 0.05 eV.", "Up to 10 eV, the mean ε₂, smoothed by 0.1 eV, has peaks of 9.0 at 3.8 eV, 4.5 at 4.9 eV and 6.9 at 6.7 eV.", "Sunlight (AM1.5G) offers 3.1 mA/cm² above the band gap of 2.81 eV, of which a film 500 nm thick on a mirror, with no reflection at its front, absorbs 0.7 by direct transitions. With only the radiative loss of a perfect absorber with that gap, a film's efficiency would be 1.7%."]}, "run_times": {"this_property": ["Our DFT code, HSE06 single point with band energies (11 atoms, 30 k-points, bands at 5 k-points): 3.8 min on 16 vCPUs (Intel Xeon).", "Our DFT code, r²SCAN+rVV10 single point with independent-particle optics (11 atoms, 48 k-points, 118 bands, k·p interpolation between the k-points): 2.0 min on 4 vCPUs (Intel Xeon).", "Our DFT code, r²SCAN+rVV10 single point with independent-particle optics (11 atoms, 48 k-points, 1 k-point for the optics, 37 empty bands): 71 s on 4 vCPUs (Intel Xeon).", "Together these used 74 vCPU-minutes."]}}